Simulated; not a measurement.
{"formula": "TlCl", "space_group": "Pm-3m", "property": "the electronic and static permittivities, Born charges and optical vibrations at Γ", "method": {"name": "the dielectric response, starting from the crystal as relaxed in r²SCAN+D4", "program": "our DFT code", "run_in": "r²SCAN+D4", "as_run": ["Our DFT code calculated the response to a field by perturbation theory in r²SCAN, and the vibrations at Γ from displacements in r²SCAN+D4, for the relaxed crystal."], "by_quantity": ["birefringence: r²SCAN, of the electrons alone, at long wavelengths; in size", "electronic permittivity: r²SCAN", "refractive index: r²SCAN, of the electrons alone, at long wavelengths"], "in_general": "Perturbation theory gives the electronic permittivity and, except in most magnets, the Born charges. Where it can't take the ground state's functional, another stands in. Harmonic vibrations give the ions' part. Against measurements, r²SCAN's electronic permittivity was typically 5% off (HSE06's 2%), at worst 31% high or 66% low, and the top frequency 3%. Across 120 crystals, r²SCAN's static permittivity was typically 4% off below 20, and 21% above. Our DFT code gives the electrons' response and force constants. A repeat uses VASP. Our own scripts take slopes where runs give only forces or Berry phases, impose symmetry and sum rules, find the modes, and apply Gonze and Lee's formulas."}, "notes": ["Our DFT code calculated the response to a field by perturbation theory in r²SCAN, and the vibrations at Γ from displacements in r²SCAN+D4, for the relaxed crystal."], "structure": {"cell": {"a": 3.83}, "sites": [["Tl", "1a", 0, 0, 0], ["Cl", "1b", 0.5, 0.5, 0.5]], "relaxed_in": "r²SCAN+D4", "starting_structure": "a measured one from the Crystallography Open Database"}, "values": {"electronic_permittivity": "4.97 (in r²SCAN)", "static_permittivity": 54.3, "refractive_index": "2.229 (in r²SCAN)", "birefringence": "0 (in r²SCAN)", "lowest_optical_vibration_at_Γ_in_cm⁻¹": 49, "highest_vibration_at_Γ_without_the_longitudinal_shift_in_cm⁻¹": 49, "highest_vibration_at_Γ_with_the_longitudinal_shift_in_cm⁻¹": 163}, "notes_on_the_results": {"notes": ["Electronic permittivity ε∞, with the ions held: 4.97. Well below the gap and above the vibrations, the mean gives a refractive index of 2.229.", "Born charges in e, as means over directions: Tl +2.03, Cl −2.03.", "Static permittivity, with the ions free and the cell held: 54.3. The ions' part comes from the vibration at 49 cm⁻¹, whose kinetic energy is 85% Cl and 15% Tl.", "Optical vibrations at Γ, without the longitudinal shift, in cm⁻¹: 49* (×3). Those marked * are infrared-active. With the field that a long polar wave brings, the highest frequency in any direction is 163 cm⁻¹."]}, "run_times": {"this_calculation": ["Our DFT code, r²SCAN+D4 finite-difference Γ-point phonons with their ground state (2 atoms, 256 k-points): 24 s on 4 vCPUs (Intel Xeon).", "Our DFT code, r²SCAN DFPT permittivity and Born charges with their ground state (2 atoms, 256 k-points, 256-point k-mesh for the field's response in a reduced basis): 23 s on 4 vCPUs (Intel Xeon).", "Together these used 3.1 vCPU-minutes."]}}